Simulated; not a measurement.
{"formula": "Rb2Ta3Cl9", "space_group": "C2/m", "property": "electric field gradients and quadrupole couplings", "method": {"name": "r²SCAN+rVV10", "program": "dft", "known_error": "In our tests on 74 crystals, 83 quadrupole couplings of various elements lay typically 10% from the measured ones, and within 25% four times in five, though small ones can be far off."}, "notes": ["The gradients are for atoms at rest. Vzz is the tensor's principal value of largest size. A coupling is the size of eQVzz/h, for the isotope's tabulated quadrupole moment Q (Stone, IAEA, INDC(NDS)-0833, 2021). A site's number counts its element's sites in the structure's order.", "Spin–orbit coupling is left out, which can move the gradients at and beside Ta. In our tests it moved some heavy elements' by next to nothing, and Bi's in Bi₂Se₃ by over half.", "The remaining notes are on the crystal's structure and ground state.", "The gap of a halide in r²SCAN+rVV10 is typically 25 to 35% too narrow, by our tests."], "caution": "Some of these results are doubtful; see the notes after them.", "values": {"sites": {"Rb": {"Vzz_1e21_V_per_m2": -3.83, "asymmetry": 0.48, "isotope": "87Rb", "quadrupole_coupling_size_MHz": 12.4, "highest_NQR_line_MHz": 6.41}, "Ta1": {"Vzz_1e21_V_per_m2": -27.8, "asymmetry": 0.02, "isotope": "181Ta", "quadrupole_coupling_size_MHz": 2128, "highest_NQR_line_MHz": 456}, "Ta2": {"Vzz_1e21_V_per_m2": -23.9, "asymmetry": 0.24, "isotope": "181Ta", "quadrupole_coupling_size_MHz": 1829, "highest_NQR_line_MHz": 390}, "Cl1": {"Vzz_1e21_V_per_m2": -9.21, "asymmetry": 0.89, "Vzz_axis": "at 87° to its shortest bond (to Ta)", "isotope": "35Cl", "quadrupole_coupling_size_MHz": 18.2, "highest_NQR_line_MHz": 10.2}, "Cl2": {"Vzz_1e21_V_per_m2": 8.41, "asymmetry": 0.99, "isotope": "35Cl", "quadrupole_coupling_size_MHz": 16.6, "highest_NQR_line_MHz": 9.57}, "Cl3": {"Vzz_1e21_V_per_m2": 11.4, "asymmetry": 0.08, "Vzz_axis": "towards a neighbouring Ta", "isotope": "35Cl", "quadrupole_coupling_size_MHz": 22.6, "highest_NQR_line_MHz": 11.3}, "Cl4": {"Vzz_1e21_V_per_m2": -9.3, "asymmetry": 0.8, "Vzz_axis": "at 89° to its shortest bond (to Ta)", "isotope": "35Cl", "quadrupole_coupling_size_MHz": 18.4, "highest_NQR_line_MHz": 10.1}, "Cl5": {"Vzz_1e21_V_per_m2": 10.0, "asymmetry": 0.11, "Vzz_axis": "towards a neighbouring Ta", "isotope": "35Cl", "quadrupole_coupling_size_MHz": 19.8, "highest_NQR_line_MHz": 9.91}, "Cl6": {"Vzz_1e21_V_per_m2": -8.88, "asymmetry": 0.9, "Vzz_axis": "at 87° to its shortest bond (to Ta)", "isotope": "35Cl", "quadrupole_coupling_size_MHz": 17.5, "highest_NQR_line_MHz": 9.88}}}, "structure": {"cell": {"a": 10.657, "b": 15.983, "c": 9.671, "beta": 118.06}, "sites": [["Rb", "8j", 0.1, 0.1544, 0.3233], ["Ta", "4i", 0.3991, 0, 0.1352], ["Ta", "8j", 0.1353, 0.41, 0.1396], ["Cl", "4g", 0, 0.2842, 0], ["Cl", "4i", 0.1729, 0, 0.6647], ["Cl", "4i", 0.2707, 0, 0.3009], ["Cl", "8j", 0.041, 0.3913, 0.326], ["Cl", "8j", 0.1921, 0.2049, 0.6826], ["Cl", "8j", 0.2181, 0.1086, 0.9944]], "relaxed_in": "r²SCAN+rVV10", "starting_structure": "a calculated one from the Alexandria database"}, "ground_state": {"method": "r²SCAN+rVV10", "program": "dft", "energy_above_hull_meV_per_atom": 0, "magnetic_order": "none"}, "notes_on_the_results": {"notes": ["By Löwdin's projections, Cl3's p orbital along the axis of Vzz holds 1.75 electrons, and the two across it 1.94 each on average; Cl4's p orbital along the axis of Vzz holds 1.88 electrons, and the two across it 1.72 each on average; Cl5's p orbital along the axis of Vzz holds 1.77 electrons, and the two across it 1.94 each on average. These counts move charge from anions to cations, so they compare only between sites with like neighbours, and to about 0.03 electron. In our tests an imbalance of under 0.2 electron followed the gradient poorly.", "Where the asymmetry is near 1, Vzz's sign and axis say little."]}, "run_times": {"this_property": ["r²SCAN+rVV10 single point with electric field gradients (28 atoms, 60 k-points): 24 s on 16 vCPUs (Intel Xeon).", "r²SCAN+rVV10 single point (28 atoms, 60 k-points): 40 s on 16 vCPUs (Intel Xeon).", "Together these used 17 vCPU-minutes."]}}